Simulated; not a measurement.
{"formula": "Li2U3O7(PO4)2", "space_group": "I4_1/amd", "property": "phonon spectrum", "method": {"name": "harmonic phonons by finite displacements in r²SCAN", "program": "The DFT code for the forces and phonopy 4.13 for the interpolation, with our own scripts for the force constants and sums", "known_error": "In our tests of r²SCAN on insulators without moments, the highest optical frequency at Γ, without any longitudinal shift, was typically 1.3% from the measured one (91 crystals) and the entropy at 298 K 1.2% (62), with nine in ten within about 6 and 4%, but one soft polar mode was 30% too low."}, "notes": ["The force constants are from frozen waves at 4 distinct wavevectors, on a superlattice that is at least 14 Å across.", "The LO–TO splitting is from Born charges and ε∞ found by perturbation theory with r²SCAN.", "The sums over the modes are given whether or not the crystal survives to each temperature, and leave out anharmonicity and thermal expansion.", "An instability between the calculated wavevectors could be missed, as could a weak one to a uniform strain.", "The Debye temperature is that of a Debye spectrum with the same mean frequency, and can lie far from the usual one, which rests on the sound waves.", "The dispersion's lines are in the reciprocal axes of the conventional cell, and run from Γ up to the wave that doubles the primitive cell. A point with * is interpolated, which is least sure for the lowest branches, and can make a real mode imaginary. At ζ = 0 the longitudinal modes have their shift for that direction. Only the lowest and the highest modes are listed, and … stands for the rest.", "Wavevectors q are in the reciprocal axes of the conventional cell.", "The vibrations are calculated without spin–orbit coupling, which can shift them with such heavy atoms.", "The remaining notes are on the crystal's structure and ground state.", "Where empty 5f levels set the gap, that in r²SCAN can be far narrower than a hybrid functional's, and we haven't tested it against measurement.", "With spin–orbit coupling a gap in r²SCAN is usually too narrow, so it needn't be nearer the real one than the gap without."], "caution": "The crystal's structure or ground state is in some doubt; see the notes after the results.", "structure": {"origin_choice": 2, "cell": {"a": 7.146, "c": 25.244}, "sites": [["Li", "8e", 0, 0.25, 0.0605], ["U", "4a", 0, 0.75, 0.125], ["U", "8e", 0, 0.25, 0.2913], ["P", "8e", 0, 0.25, 0.1634], ["O", "4b", 0, 0.25, 0.375], ["O", "8e", 0, 0.25, 0.8049], ["O", "16h", 0, 0.0016, 0.7116], ["O", "16h", 0, 0.0788, 0.1266], ["O", "16h", 0, 0.0823, 0.5481]], "relaxed_in": "r²SCAN", "starting_structure": "a measured one from the Crystallography Open Database"}, "values": {"has_imaginary_modes": false, "highest_frequency_cm-1": 1117, "optical_frequencies_at_gamma_cm-1": [37, 42, 42, 46, 46, 59, 59, 62, 62, 67, 85, 85, 87, 93, 93, 93, 99, 99, 101, 109, 131, 131, 133, 133, 139, 148, 149, 170, 170, 171, 171, 171, 184, 189, 189, 190, 190, 194, 195, 198, 198, 199, 201, 205, 205, 205, 213, 224, 224, 234, 234, 242, 242, 247, 247, 249, 249, 259, 261, 264, 264, 264, 264, 276, 277, 277, 283, 283, 283, 283, 301, 348, 355, 358, 364, 367, 371, 377, 379, 448, 463, 469, 485, 520, 520, 520, 520, 528, 528, 538, 538, 574, 574, 577, 577, 586, 588, 639, 640, 658, 662, 837, 844, 862, 863, 867, 880, 895, 895, 904, 904, 946, 963, 972, 972, 982, 987, 988, 992, 993, 993, 995, 995, 1000, 1000, 1032, 1097, 1100, 1116], "frequencies_at_zone_boundary_cm-1": {"q = (1/2, 0, 1/2)": [25, 30, 38, 39, 58, 60, 61, 62, 73, 74, 75, 79, 85, 87, 88, 99, 103, 103, 106, 118, 119, 128, 128, 129, 136, 137, 140, 143, 143, 146, 159, 159, 171, 173, 176, 177, 182, 184, 187, 188, 193, 193, 197, 198, 203, 210, 213, 213, 214, 217, 225, 236, 238, 238, 242, 244, 245, 250, 253, 254, 261, 264, 265, 267, 269, 276, 277, 280, 281, 281, 283, 291, 303, 305, 356, 358, 358, 364, 368, 369, 376, 381, 456, 464, 469, 471, 520, 521, 521, 521, 528, 528, 528, 537, 565, 569, 575, 576, 581, 588, 638, 644, 650, 652, 842, 842, 857, 860, 866, 872, 900, 900, 914, 922, 953, 972, 975, 980, 983, 984, 984, 994, 994, 998, 1004, 1005, 1036, 1046, 1046, 1097, 1105, 1116], "q = (0, 0, 1)": [26, 26, 26, 26, 46, 46, 55, 55, 63, 63, 64, 64, 64, 64, 80, 80, 87, 87, 89, 89, 101, 101, 130, 130, 133, 133, 136, 136, 150, 150, 165, 165, 177, 177, 181, 181, 185, 185, 192, 192, 192, 192, 194, 194, 206, 206, 207, 207, 210, 210, 223, 223, 233, 233, 242, 242, 247, 247, 250, 250, 261, 261, 263, 263, 266, 266, 277, 277, 282, 282, 284, 284, 290, 290, 351, 351, 368, 368, 368, 368, 387, 387, 467, 467, 486, 486, 520, 520, 520, 520, 528, 528, 537, 537, 573, 573, 578, 578, 607, 607, 654, 654, 656, 656, 845, 845, 852, 852, 880, 880, 895, 895, 904, 904, 958, 958, 972, 972, 986, 986, 990, 990, 993, 993, 994, 994, 1000, 1000, 1091, 1091, 1110, 1110], "q = (1/2, 1/2, 0)": [45, 45, 66, 66, 69, 69, 83, 83, 90, 90, 95, 95, 96, 96, 105, 105, 108, 108, 113, 113, 122, 122, 133, 133, 146, 146, 148, 148, 149, 149, 151, 151, 165, 165, 166, 166, 187, 187, 190, 190, 191, 191, 207, 207, 211, 211, 216, 216, 222, 222, 234, 234, 234, 234, 238, 238, 246, 246, 261, 261, 266, 266, 266, 266, 274, 274, 276, 276, 279, 279, 287, 287, 322, 322, 359, 359, 359, 359, 370, 370, 376, 376, 460, 460, 469, 469, 517, 517, 523, 523, 524, 524, 530, 530, 559, 559, 574, 574, 574, 574, 641, 641, 644, 644, 846, 846, 853, 853, 855, 855, 908, 908, 932, 932, 967, 967, 980, 980, 980, 980, 980, 980, 1011, 1011, 1021, 1021, 1053, 1053, 1065, 1065, 1110, 1110]}, "dispersion_cm-1": {"(ζ, 0, 0)": {"ζ = 0": [0, 0, 0, 37, 42, 43, 46, 46, 59, 59, 62, 63, 67, 85, 85, 87, 93, 93, 93, 99, 99, 101, 109, "…", 1032, 1089, 1097, 1100, 1116], "ζ = 1/2*": [24, 32, 37, 44, 48, 59, 61, 67, 73, 75, 79, 79, 81, 88, 88, "…", 1046, 1046, 1098, 1105, 1116], "ζ = 1": [26, 26, 26, 26, 46, 46, 55, 55, 63, 63, 64, 64, 64, 64, 80, 80, 87, 87, 89, 89, 101, 101, 130, 130, 133, 133, 136, 136, 150, 150, "…", 993, 993, 994, 994, 1000, 1000, 1091, 1091, 1110, 1110]}, "(ζ, ζ, 0)": {"ζ = 0": [0, 0, 0, 37, 42, 43, 46, 46, 59, 59, 62, 63, 67, 85, 85, 87, 93, 93, 93, 99, 99, 101, 109, "…", 1032, 1089, 1097, 1100, 1116], "ζ = 1/4*": [35, 41, 53, 62, 64, 65, 69, 72, 73, 77, 78, 82, 82, 85, 89, "…", 1034, 1083, 1083, 1099, 1115], "ζ = 1/2": [45, 45, 66, 66, 69, 69, 83, 83, 90, 90, 95, 95, 96, 96, 105, 105, 108, 108, 113, 113, 122, 122, 133, 133, 146, 146, 148, 148, 149, 149, "…", 1011, 1011, 1021, 1021, 1053, 1053, 1065, 1065, 1110, 1110]}, "(0, 0, ζ)": {"ζ = 0": [0, 0, 0, 37, 42, 42, 46, 46, 59, 59, 62, 62, 67, 85, 85, 89, 93, 93, 93, 99, 99, 101, 109, 131, 131, 133, 133, "…", 1000, 1000, 1089, 1097, 1100, 1116], "ζ = 1/2*": [13, 13, 28, 37, 37, 45, 46, 46, 62, 62, 62, 62, 69, 81, 85, 85, 85, 86, 91, 91, 100, 100, 123, "…", 1000, 1000, 1089, 1094, 1104, 1115], "ζ = 1": [26, 26, 26, 26, 46, 46, 55, 55, 63, 63, 64, 64, 64, 64, 80, 80, 87, 87, 89, 89, 101, 101, 130, 130, 133, 133, 136, 136, 150, 150, "…", 993, 993, 994, 994, 1000, 1000, 1091, 1091, 1110, 1110]}}, "density_of_states": {"bin_width_cm-1": 100, "percent_of_modes": [13, 20, 22, 7, 3, 11, 3, 0, 5, 10, 5, 1]}, "mean_frequency_cm-1": 417, "mean_frequency_by_element_cm-1": {"Li": 370, "U": 149, "P": 638, "O": 448}, "debye_temperature_of_the_mean_frequency_K": 800, "widest_gap_cm-1": 175, "branch_groups": [{"branches": 74, "range_cm-1": [0, 323], "kinetic_energy_percent": {"O": 66, "U": 23}}, {"branches": 8, "range_cm-1": [348, 393], "kinetic_energy_percent": {"O": 57, "Li": 41}}, {"branches": 4, "range_cm-1": [448, 487], "kinetic_energy_percent": {"O": 99}}, {"branches": 8, "range_cm-1": [517, 538], "kinetic_energy_percent": {"O": 66, "P": 25}}, {"branches": 6, "range_cm-1": [559, 631], "kinetic_energy_percent": {"Li": 51, "O": 43}}, {"branches": 4, "range_cm-1": [637, 662], "kinetic_energy_percent": {"O": 73, "P": 24}}, {"branches": 6, "range_cm-1": [837, 881], "kinetic_energy_percent": {"O": 95}}, {"branches": 4, "range_cm-1": [895, 934], "kinetic_energy_percent": {"O": 89, "U": 11}}, {"branches": 18, "range_cm-1": [946, 1117], "kinetic_energy_percent": {"O": 72, "P": 27}}], "zero_point_energy_meV_per_atom": 77.6, "vibrational_free_energy_meV_per_atom": {"50 K": 77, "100 K": 75, "200 K": 64, "298 K": 46, "600 K": -43, "1000 K": -215}, "vibrational_entropy_J_per_K_mol_atoms": {"50 K": 2.1, "100 K": 6.4, "200 K": 14.5, "298 K": 20.9, "600 K": 35.0, "1000 K": 46.8}, "isochoric_heat_capacity_J_per_K_mol_atoms": {"50 K": 3.9, "100 K": 8.8, "200 K": 14.5, "298 K": 17.7, "600 K": 22.2, "1000 K": 23.8}, "isochoric_specific_heat_at_298_K_J_per_g_K": 0.379, "mean_on_site_force_constant_N_per_m": {"Li": 68, "U": 757, "P": 980, "O": 287}, "rms_displacement_along_one_axis_at_298_K_Å": {"Li": 0.149, "U": 0.081, "P": 0.081, "O": 0.125}, "rms_displacement_along_one_axis_at_0_K_Å": {"Li": 0.094, "U": 0.029, "P": 0.041, "O": 0.066}, "rms_displacement_by_axis_at_298_K_Å": {"Li": {"c": 0.134, "perpendicular to c": 0.156}, "U": {"c": 0.079, "perpendicular to c": 0.082}, "P": {"c": 0.079, "perpendicular to c": 0.082}, "O": {"c": 0.111, "perpendicular to c": 0.131}}}, "ground_state": {"method": "r²SCAN", "program": "dft", "energy_above_hull_meV_per_atom": 0, "magnetic_order": "none"}, "notes_on_the_results": {"notes": ["The optical frequencies at Γ are without the shift of the longitudinal modes, which takes none above the highest.", "The zone's boundary is listed only where a wave doubles the cell. The softest mode there has 67% of its kinetic energy on U and 27% on O, and moves the atoms mostly perpendicular to c. O moves furthest.", "The remaining notes are on the crystal's structure and ground state.", "The ground state's band edges weren't searched for again with spin–orbit coupling, so its gap with that may be too wide."]}, "run_times": {"this_property": ["r²SCAN single point, 95 runs: from 11 s (44 atoms, 4×4×4 k-mesh) to 4.5 min (88 atoms, 32 k-points) on 16 vCPUs, summing to 2.9 h.", "r²SCAN DFPT permittivity and Born charges with their ground state (44 atoms, 32 k-points, 32-point k-mesh for the field's response in a reduced basis): 19 min on 16 vCPUs (Intel Xeon).", "phonopy, phonon spectrum and thermal properties from given force constants (44 atoms): 13 s on 4 vCPUs (AMD EPYC).", "phonopy, phonon density of states from given force constants (44 atoms): 6 s on 4 vCPUs (AMD EPYC).", "phonopy, phonon dispersion from given force constants (44 atoms): 3 s on 4 vCPUs (AMD EPYC).", "Together these used 52 vCPU-hours."]}}